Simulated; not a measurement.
{"formula": "SrYS2", "space_group": "P4/mmm", "property": "electric field gradients and quadrupole couplings", "method": {"name": "r²SCAN", "program": "dft", "known_error": "In our tests on 74 crystals, 83 quadrupole couplings of various elements lay typically 10% from the measured ones, and within 25% four times in five, though small ones can be far off."}, "notes": ["The gradients are for atoms at rest. Vzz is the tensor's principal value of largest size. A coupling is the size of eQVzz/h, for the isotope's tabulated quadrupole moment Q (Stone, IAEA, INDC(NDS)-0833, 2021). A site's number counts its element's sites in the structure's order."], "caution": "Some of these results are doubtful; see the notes after them.", "structure": {"cell": {"a": 4.067, "c": 5.751}, "sites": [["Sr", "1a", 0, 0, 0], ["Y", "1d", 0.5, 0.5, 0.5], ["S", "1b", 0, 0, 0.5], ["S", "1c", 0.5, 0.5, 0]], "relaxed_in": "r²SCAN", "starting_structure": "a calculated one from the Open Quantum Materials Database"}, "values": {"sites": {"Sr": {"Vzz_1e21_V_per_m2": 0.53, "asymmetry": 0.0, "isotope": "87Sr", "quadrupole_coupling_size_MHz": 3.92, "highest_NQR_line_MHz": 0.653}, "Y": {"Vzz_1e21_V_per_m2": -0.06, "asymmetry": 0.0}, "S1": {"Vzz_1e21_V_per_m2": -3.94, "asymmetry": 0.0, "Vzz_axis": "along c (towards a neighbouring Sr)", "isotope": "33S", "quadrupole_coupling_size_MHz": 6.62, "highest_NQR_line_MHz": 3.31}, "S2": {"Vzz_1e21_V_per_m2": 4.25, "asymmetry": 0.0, "Vzz_axis": "along c (towards a neighbouring Y)", "isotope": "33S", "quadrupole_coupling_size_MHz": 7.12, "highest_NQR_line_MHz": 3.56}}}, "ground_state": {"method": "r²SCAN", "program": "dft", "energy_above_hull_meV_per_atom": 92, "magnetic_order": "none"}, "notes_on_the_results": {"notes": ["By Löwdin's projections, S1's p orbital along the axis of Vzz holds 1.63 electrons, and the two across it 1.57 each on average; S2's p orbital along the axis of Vzz holds 1.55 electrons, and the two across it 1.61 each on average. These counts move charge from anions to cations, so they compare only between sites with like neighbours, and to about 0.03 electron. In our tests an imbalance of under 0.2 electron followed the gradient poorly.", "At Sr and Y, a coarser mesh of k-points may change the gradient by up to a quarter, or by 0.04 × 10²¹ V/m² where it is small."]}, "run_times": {"this_property": ["r²SCAN single point with electric field gradients (4 atoms, 10,400 k-points): 11 s on 16 vCPUs (Intel Xeon).", "r²SCAN single point with electric field gradients (4 atoms, 3,920 k-points): 26 s on 4 vCPUs (Intel Xeon).", "r²SCAN single point (4 atoms, 2,048 k-points): 23 s on 4 vCPUs (Intel Xeon).", "Together these used 6.2 vCPU-minutes."]}}